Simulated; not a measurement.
{"formula": "Nb3I7Cl", "space_group": "P3m1", "property": "a calculation that gave no result", "of": {"calculation": "a fit to the energies of spin orders", "settings": {"transition": "Néel"}}, "method": {"name": "a fit to the energies of spin orders, for the crystal as relaxed in r²SCAN+rVV10", "program": "The DFT code for the ground state"}, "notes": ["The remaining notes are on the crystal's structure and ground state.", "r²SCAN+rVV10 can choose the wrong magnetic order, or give one to a crystal that really has none."], "caution": "The crystal's structure or ground state is in some doubt; see the notes after the results.", "structure": {"cell": {"a": 7.554, "c": 6.912}, "sites": [["Nb", "3d", 0.2043, 0.7957, 0], ["I", "1a", 0, 0, 0.2087], ["I", "3d", 0.5002, 0.4998, 0.2762], ["I", "3d", 0.8306, 0.1694, 0.7719], ["Cl", "1b", "1/3", "2/3", 0.7419]], "relaxed_in": "r²SCAN+rVV10", "starting_structure": "a calculated one from the Alexandria database"}, "ground_state": {"method": "r²SCAN+rVV10", "program": "dft", "energy_above_hull_meV_per_atom": 21, "magnetic_order": "antiferromagnetic"}, "notes_on_the_results": {"notes": ["The calculation in r²SCAN+rVV10 gave no ordering temperature. The couplings were to be fitted to the energies of collinear orders. 11 runs were made, in cells of up to 22 atoms, of which 4 are left out, for moments that changed their sizes or directions. The k-meshes have 36 to 80 points. That leaves too few to fix the couplings, so there are no values. Spins that turn over or change size with their order don't follow a Heisenberg model.", "The remaining notes are on the crystal's structure and ground state.", "In r²SCAN+rVV10, a gap as narrow as this crystal's is often half the real one, or less."]}, "run_times": {"this_calculation": ["r²SCAN+rVV10 single point, 10 runs (spin-polarised): from 17 s to 51 s (both of those: 22 atoms, 36 k-points) on 16 vCPUs (Intel Xeon), summing to 4.7 min.", "r²SCAN+rVV10 single point (11 atoms, 80 k-points, spin-polarised): 45 s on 4 vCPUs (Intel Xeon).", "Together these used 79 vCPU-minutes."]}}